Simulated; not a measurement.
{"material": "Fm-3m Al(111) on Pm-3m RuAl(111)", "family": "joints between two conductors", "design": {"substrate": "RuAl", "film": "Al", "fit": 1}, "method": "One abrupt interface between two stoichiometric slabs in vacuum, at 0 K, with the film strained to the substrate. Each crystal was relaxed beforehand in r²SCAN+rVV10 in VASP. The learned potential PET-MAD ranked its faces and endings, and with D3 chose the arrangement, and but for a ferromagnet set the film's thinning and inner displacements and each slab's far face, which DFT holds as they are. r²SCAN+rVV10 in our DFT code (PAW, 480 eV, dipole correction) relaxed up to 6 Å on each side of the interface, and the same atoms of each slab alone, for up to three pairs of endings. The values are those of the pair with the highest work of separation less what its two cuts cost in the potential.", "check_against_measurements": {"summary": "The works were compared with published values for 30 pairs. The 6 pairs of solid elements, whose values rest on estimated surface energies, were 0.27 J/m² off (root mean square), but the 24 of a metal on a carbide, nitride or boride, mostly measured as liquid drops and then raised by 28% (the median by which the solid metals' calculated surface energies exceed their liquids' measured surface tensions), were 1.3 J/m² too high on average, and their differences hardly beat predicting none (1.15 against 1.26 J/m²). The work functions of 41 faces, nearly all of elements, were 0.31 eV off, and 0.11 eV too low on average. Works between other compounds, and the distance, are unchecked. About a fifth of the library was added after this comparison: most of its magnets, ordered alloys and semimetals, every crystal of over 24 atoms, and those with Pr, Nd or a noble gas.", "properties": {"work of separation": {"bar": "missed, with an error in a change of 1.18 J/m², against a bar of 0.45 and 1.44 for predicting no change", "least_change_taken_as_resolved": "1.45 J/m²"}, "contact potential": {"bar": "missed, with an error in a change of 0.41 eV, against a bar of 0.30 and 0.82 for predicting no change", "least_change_taken_as_resolved": "0.45 eV"}}}, "warnings": ["Nothing tests whether the two crystals would react, or whether this interface could be grown. Other faces, endings or oxygen contents can give very different values."], "caution": "Some of these results are doubtful; see the notes after them.", "substrate": {"formula": "RuAl", "space_group": "Pm-3m", "lattice_lengths_A": [2.979, 2.979, 2.979], "face": "(111)", "cells_in_the_ending": 1, "outer_planes_before_relaxing": "Ru, Al at 0.9 Å, Ru at 1.7 Å, Al at 2.6 Å", "bare_work_function_eV": 4.51}, "film": {"formula": "Al", "space_group": "Fm-3m", "lattice_lengths_A": [3.978, 3.978, 3.978], "face": "(111)", "cells_in_the_ending": 1, "outer_planes_before_relaxing": "Al, Al at 2.3 Å", "bare_work_function_eV": 4.1}, "fit": "9 cells of Al(111) on 4 of RuAl(111), with [01-1] along [10-1], in 61.5 Å² and 110 atoms; the film is strained by −0.2% and −0.2% in the plane and +0.3% along its normal", "values": {"work_of_separation_J_per_m2": 5.21, "shortest_distance_across_A": 2.39, "contact_potential_eV": -0.41}, "standard_errors": {}, "definitions": {"work_of_separation_J_per_m2": "The energy to part the interface into two relaxed slabs, with the film still strained.", "shortest_distance_across_A": "The shortest distance between an atom of the substrate and one of the film.", "contact_potential_eV": "The film's work function less the substrate's, on the bare faces that join."}, "search": ["the learned potential PET-MAD, with D3's dispersion, relaxed 32 placings of 2 pairs of endings, and has a work of separation of 5.37 J/m² for this one", "RuAl ends, before relaxing and in one cell of its face, in Ru, Al at 0.9 Å, Ru at 1.7 Å, Al at 2.6 Å"], "other_endings": [], "bonding": "shortest distance across 2.39 Å (Al–Ru, the film's atom first); contacts within 1.17 times their covalent radii and 0.7 Å of both atoms' shortest: Al–Ru 35.8 per nm² at 2.39–2.62 Å, Al–Al 4.9 per nm² at 2.71 Å", "structure": {"cell_A": [[8.425, 0.0, 0.0], [-4.212, 7.296, 0.0], [0.0, 0.0, 38.4]], "symbols": "Al Ru Al Ru Al Ru Al Ru Al Ru Al Ru Al Ru Al Ru Al Ru Al Ru Al Ru Al Ru Al Ru Al Ru Al Ru Al Ru Al Ru Al Ru Al Ru Al Ru Al Ru Al Ru Al Ru Al Ru Al Ru Al Ru Al Ru Al Ru Al Al Al Al Al Al Al Al Al Al Al Al Al Al Al Al Al Al Al Al Al Al Al Al Al Al Al Al Al Al Al Al Al Al Al Al Al Al Al Al Al Al Al Al Al Al Al Al Al Al Al Al Al Al", "substrate_atoms": 56, "positions_from_the_learned_potential_A": [[2.11, 1.21, 6.96], [6.32, 3.65, 7.67], [0.0, 2.43, 8.57], [2.11, 1.22, 9.43], [6.32, 3.65, 10.27], [0.0, 2.43, 11.14], [2.11, 1.22, 11.99], [-2.11, 3.65, 12.84], [-0.01, 2.43, 13.7], [2.11, 1.22, 14.54], [-2.11, 3.66, 15.41], [-0.0, 2.43, 16.28], [2.11, 1.24, 17.03], [-4.14, 7.25, 18.09], [0.0, 4.86, 6.96], [4.21, 7.29, 7.67], [-2.11, 6.08, 8.57], [-0.0, 4.86, 9.43], [4.21, 7.3, 10.27], [-2.11, 6.08, 11.14], [0.0, 4.86, 11.99], [-4.21, 7.29, 12.84], [-2.11, 6.08, 13.74], [0.0, 4.86, 14.54], [-4.2, 7.29, 15.4], [-2.11, 6.08, 16.33], [0.02, 4.85, 17.03], [-2.11, 3.73, 18.09], [6.32, 1.21, 6.96], [2.11, 3.65, 7.67], [4.21, 2.43, 8.57], [6.32, 1.22, 9.43], [2.11, 3.65, 10.27], [4.21, 2.43, 11.14], [6.32, 1.22, 11.99], [2.11, 3.65, 12.84], [4.22, 2.43, 13.7], [6.32, 1.22, 14.57], [2.11, 3.65, 15.42], [4.22, 2.43, 16.28], [6.32, 1.21, 17.17], [-0.07, 7.25, 18.09], [4.21, 4.86, 6.96], [-0.0, 7.29, 7.67], [2.11, 6.08, 8.57], [4.21, 4.86, 9.43], [-0.0, 7.3, 10.27], [2.11, 6.08, 11.14], [4.21, 4.86, 11.99], [-0.0, 7.29, 12.84], [2.11, 6.09, 13.7], [4.21, 4.86, 14.54], [-0.01, 7.29, 15.41], [2.11, 6.08, 16.28], [4.19, 4.85, 17.03], [2.1, 3.65, 18.21], [4.9, 2.03, 31.44], [4.9, 3.66, 29.12], [3.49, 2.85, 26.82], [4.9, 2.04, 24.52], [4.78, 3.68, 22.24], [4.17, 2.46, 18.72], [-2.12, 4.47, 31.44], [-2.12, 6.09, 29.12], [4.9, 5.28, 26.82], [-2.12, 4.47, 24.52], [-2.17, 6.13, 22.06], [4.87, 5.24, 19.63], [-0.71, 6.9, 31.44], [3.5, 1.23, 29.12], [2.09, 0.42, 26.82], [-0.72, 6.9, 24.52], [3.41, 1.35, 22.23], [2.11, 0.47, 19.63], [-0.71, 2.03, 31.44], [-0.71, 3.66, 29.12], [6.3, 2.85, 26.82], [-0.72, 2.04, 24.52], [-0.62, 3.71, 22.25], [6.31, 2.82, 20.3], [0.69, 4.47, 31.44], [0.69, 6.09, 29.12], [-0.72, 5.28, 26.82], [0.69, 4.47, 24.52], [0.7, 5.96, 22.24], [-0.62, 5.22, 19.64], [2.1, 6.9, 31.44], [6.31, 1.23, 29.12], [4.9, 0.42, 26.82], [2.09, 6.9, 24.52], [6.32, 1.21, 22.39], [4.92, 0.41, 20.3], [2.1, 2.03, 31.44], [2.09, 3.66, 29.12], [0.69, 2.85, 26.82], [2.09, 2.04, 24.52], [2.1, 3.66, 20.7], [0.04, 2.45, 18.72], [3.5, 4.47, 31.44], [3.5, 6.09, 29.12], [2.09, 5.28, 26.82], [3.49, 4.47, 24.52], [3.39, 5.9, 22.22], [2.11, 6.04, 18.72], [-3.52, 6.9, 31.44], [0.69, 1.23, 29.12], [7.71, 0.42, 26.82], [-3.53, 6.9, 24.52], [0.79, 1.42, 22.22], [7.74, 0.4, 20.32]], "relaxed_positions_A": [[2.11, 1.21, 6.96], [6.32, 3.65, 7.67], [0.0, 2.43, 8.57], [2.11, 1.22, 9.43], [6.32, 3.65, 10.27], [0.0, 2.43, 11.14], [2.11, 1.22, 11.99], [-2.12, 3.66, 12.85], [-0.02, 2.43, 13.71], [2.1, 1.23, 14.55], [-2.11, 3.67, 15.42], [-0.01, 2.42, 16.3], [2.1, 1.26, 17.05], [-4.14, 7.25, 18.11], [0.0, 4.86, 6.96], [4.21, 7.29, 7.67], [-2.11, 6.08, 8.57], [-0.0, 4.86, 9.43], [4.21, 7.3, 10.27], [-2.11, 6.08, 11.14], [0.0, 4.86, 11.99], [-4.21, 7.3, 12.85], [-2.11, 6.08, 13.77], [0.01, 4.86, 14.55], [-4.19, 7.28, 15.42], [-2.11, 6.08, 16.41], [0.04, 4.84, 17.05], [-2.11, 3.74, 18.1], [6.32, 1.21, 6.96], [2.11, 3.65, 7.67], [4.21, 2.43, 8.57], [6.32, 1.22, 9.43], [2.11, 3.65, 10.27], [4.21, 2.43, 11.14], [6.32, 1.22, 11.99], [2.1, 3.65, 12.87], [4.22, 2.43, 13.71], [6.32, 1.22, 14.6], [2.11, 3.65, 15.46], [4.22, 2.43, 16.3], [6.31, 1.22, 17.2], [-0.08, 7.25, 18.1], [4.21, 4.86, 6.96], [0.0, 7.29, 7.67], [2.11, 6.08, 8.57], [4.21, 4.86, 9.43], [-0.0, 7.3, 10.27], [2.11, 6.08, 11.14], [4.21, 4.86, 11.99], [-0.02, 7.3, 12.85], [2.1, 6.1, 13.71], [4.2, 4.86, 14.55], [-0.02, 7.29, 15.42], [2.11, 6.1, 16.3], [4.17, 4.84, 17.05], [2.1, 3.65, 18.24], [4.94, 2.01, 31.53], [4.94, 3.64, 29.21], [3.53, 2.83, 26.91], [4.93, 2.02, 24.61], [4.79, 3.68, 22.31], [4.18, 2.45, 18.72], [-2.08, 4.44, 31.53], [-2.08, 6.07, 29.21], [4.93, 5.26, 26.91], [-2.09, 4.45, 24.61], [-2.1, 6.08, 22.08], [4.82, 5.23, 19.65], [-0.68, 6.88, 31.53], [3.53, 1.21, 29.21], [2.12, 0.4, 26.91], [-0.68, 6.88, 24.61], [3.42, 1.32, 22.31], [2.1, 0.51, 19.65], [-0.68, 2.01, 31.53], [-0.68, 3.64, 29.21], [6.34, 2.83, 26.91], [-0.68, 2.02, 24.61], [-0.6, 3.68, 22.32], [6.31, 2.86, 20.32], [0.73, 4.44, 31.53], [0.72, 6.07, 29.21], [-0.68, 5.26, 26.91], [0.72, 4.45, 24.61], [0.73, 5.98, 22.32], [-0.6, 5.21, 19.66], [2.13, 6.88, 31.53], [6.34, 1.21, 29.21], [4.93, 0.4, 26.91], [2.12, 6.88, 24.61], [6.3, 1.23, 22.44], [4.89, 0.4, 20.32], [2.13, 2.01, 31.53], [2.13, 3.64, 29.21], [0.72, 2.83, 26.91], [2.12, 2.02, 24.61], [2.11, 3.65, 20.72], [0.03, 2.45, 18.73], [3.54, 4.44, 31.53], [3.53, 6.07, 29.21], [2.12, 5.26, 26.91], [3.53, 4.45, 24.61], [3.47, 5.98, 22.34], [2.11, 6.05, 18.73], [-3.49, 6.88, 31.53], [0.72, 1.21, 29.21], [7.74, 0.4, 26.91], [-3.49, 6.88, 24.61], [0.77, 1.31, 22.34], [7.72, 0.41, 20.33]], "largest_force_eV_per_A": 0.016}, "notes_on_the_results": {"warnings": ["The interface has rearranged, moving an atom of Al in Al by 1.6 Å. The work includes that, and another search could end elsewhere."]}, "run_times": ["structure search with the learned potential PET-MAD and D3 (110 atoms): 164 s on 16 vCPUs (Intel Xeon).", "r²SCAN+rVV10 relaxation of a slab in our DFT code, 3 runs (54 to 110 atoms): 29 to 91 s each on 16 vCPUs (AMD EPYC).", "r²SCAN+rVV10 single point of a slab in our DFT code, 3 runs (54 to 110 atoms): 46 to 168 s each on 16 vCPUs (AMD EPYC)."]}